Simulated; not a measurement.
{"material": "amorphous Y₀.₈Mg₀.₂O₁.₄ on 4H-SiC", "family": "amorphous insulators on GaN and silicon carbide", "design": {"channel": "4H-SiC", "host": "Y", "guest": "Mg", "share": 0.2, "nitrogen": 0}, "what": "one periodic stack of amorphous Y₀.₈Mg₀.₂O₁.₄ and 4H-SiC(0001), with two interfaces", "formula": "Mg8Y32C120H24O68Si120", "method": "Quenched from the melt with the learned potential PET-MAD, and partly relaxed in r²SCAN with the channel's inner planes held. The barriers use this stack's line-up, HSE06 edges for the channel, and dielectric-dependent PBE0 edges for the vibrating glass. The channel is two mirrored halves, whose backs are capped with hydrogen and face each other across a gap.", "check_against_measurements": {"summary": "Barriers for holes were compared with 18 photoemission values from three groups, mostly of simple oxides on GaN. A change of insulator within one group's values was 0.63 eV off, against 1.03 eV for predicting no change, but among the metal oxides alone it was hardly better than predicting no change. Barriers for electrons failed the same check (1.6 eV off, no better than no change), and oxynitrides, the interface's own dipole and the other properties are unchecked.", "properties": {"barrier for holes": {"bar": "missed, with an error in a change of 0.63 eV, where 0.5 was allowed and predicting no change gives 1.03", "least_change_taken_as_resolved": "0.65 eV"}}, "failed": {"barrier for electrons": "an error in a change of 1.63 eV, against a bar of 0.50 and 1.60 for predicting no change"}}, "caveats": ["The hybrid's gaps of these glasses can miss those of real films by about 2 eV either way. Silica's is 9.9 eV against a measured 8.9 (Afanas'ev and Stesmans, 2000), and MgO's barriers on GaN are 2.3 eV for holes and 0.1 for electrons, against a measured 1.2 and 2.8 (Supardan and colleagues, 2019)."], "caution": "Some of these results are doubtful; see the notes after them.", "quench_ps": 13.8, "barriers_ev": {"electrons": 0.785, "holes": 1.892}, "r2scan_gap_at_one_k_point_ev": 1.542, "largest_force_left_ev_angstrom": 0.101, "structure_from_learned_potential": {"lattice_angstrom": [[9.228, 5.328, 0.0], [-9.228, 5.328, 0.0], [0.0, 0.0, 45.019]], "sites_fractional": [["Si", 0.0026, 0.5015, 0.6082], ["Si", 0.1645, 0.8329, 0.6098], ["Si", 0.9996, 0.0044, 0.608], ["Si", 0.1651, 0.333, 0.6093], ["Si", 0.3376, 0.6665, 0.6093], ["Si", 0.3285, 0.1622, 0.6088], ["Si", 0.4963, 0.498, 0.6107], ["Si", 0.6695, 0.8356, 0.61], ["Si", 0.4957, 0.9955, 0.6095], ["Si", 0.661, 0.3347, 0.6087], ["Si", 0.8317, 0.6732, 0.6072], ["Si", 0.8309, 0.168, 0.6096], ["C", 0.1689, 0.6679, 0.5953], ["C", 0.3312, 0.9977, 0.5951], ["C", 0.1666, 0.1687, 0.5945], ["C", 0.3319, 0.4987, 0.5953], ["C", 0.5016, 0.8335, 0.5953], ["C", 0.4957, 0.3321, 0.5952], ["C", 0.6621, 0.6658, 0.5951], ["C", 0.8322, 0.0026, 0.5949], ["C", 0.663, 0.167, 0.5959], ["C", 0.8326, 0.5016, 0.5959], ["C", 0.0007, 0.8366, 0.5946], ["C", 0.9986, 0.3332, 0.5952], ["Si", 0.1674, 0.6671, 0.5531], ["Si", 0.3329, 0.9994, 0.553], ["Si", 0.1668, 0.1673, 0.5527], ["Si", 0.3332, 0.4997, 0.5532], ["Si", 0.5004, 0.8333, 0.5531], ["Si", 0.499, 0.3332, 0.553], ["Si", 0.6652, 0.6664, 0.553], ["Si", 0.8328, 0.0004, 0.553], ["Si", 0.6658, 0.1665, 0.5532], ["Si", 0.8331, 0.5001, 0.553], ["Si", 0.0005, 0.8342, 0.5527], ["Si", 0.9999, 0.3331, 0.5529], ["C", 0.1667, 0.5, 0.5389], ["C", 0.3333, 0.8333, 0.5389], ["C", 0.1667, 1.0, 0.5389], ["C", 0.3333, 0.3333, 0.5389], ["C", 0.5, 0.6667, 0.5389], ["C", 0.5, 0.1667, 0.5389], ["C", 0.6667, 0.5, 0.5389], ["C", 0.8333, 0.8333, 0.5389], ["C", 0.6667, 1.0, 0.5389], ["C", 0.8333, 0.3333, 0.5389], ["C", 0.0, 0.6667, 0.5389], ["C", 0.0, 0.1667, 0.5389], ["Si", 0.1667, 0.5, 0.4969], ["Si", 0.3333, 0.8333, 0.4969], ["Si", 0.1667, 1.0, 0.4969], ["Si", 0.3333, 0.3333, 0.4969], ["Si", 0.5, 0.6667, 0.4969], ["Si", 0.5, 0.1667, 0.4969], ["Si", 0.6667, 0.5, 0.4969], ["Si", 0.8333, 0.8333, 0.4969], ["Si", 0.6667, 1.0, 0.4969], ["Si", 0.8333, 0.3333, 0.4969], ["Si", 0.0, 0.6667, 0.4969], ["Si", 0.0, 0.1667, 0.4969], ["C", 0.1667, 0.6667, 0.4829], ["C", 0.3333, 0.0, 0.4829], ["C", 0.1667, 0.1667, 0.4829], ["C", 0.3333, 0.5, 0.4829], ["C", 0.5, 0.8333, 0.4829], ["C", 0.5, 0.3333, 0.4829], ["C", 0.6667, 0.6667, 0.4829], ["C", 0.8333, 0.0, 0.4829], ["C", 0.6667, 0.1667, 0.4829], ["C", 0.8333, 0.5, 0.4829], ["C", 0.0, 0.8333, 0.4829], ["C", 0.0, 0.3333, 0.4829], ["Si", 0.1667, 0.6667, 0.4409], ["Si", 0.3333, 0.0, 0.4409], ["Si", 0.1667, 0.1667, 0.4409], ["Si", 0.3333, 0.5, 0.4409], ["Si", 0.5, 0.8333, 0.4409], ["Si", 0.5, 0.3333, 0.4409], ["Si", 0.6667, 0.6667, 0.4409], ["Si", 0.8333, 0.0, 0.4409], ["Si", 0.6667, 0.1667, 0.4409], ["Si", 0.8333, 0.5, 0.4409], ["Si", 0.0, 0.8333, 0.4409], ["Si", 0.0, 0.3333, 0.4409], ["C", 1.0, 0.5, 0.4271], ["C", 0.1667, 0.8333, 0.4271], ["C", 0.0, 0.0, 0.4271], ["C", 0.1667, 0.3333, 0.4271], ["C", 0.3333, 0.6667, 0.4271], ["C", 0.3333, 0.1667, 0.4271], ["C", 0.5, 0.5, 0.4271], ["C", 0.6667, 0.8333, 0.4271], ["C", 0.5, 1.0, 0.4271], ["C", 0.6667, 0.3333, 0.4271], ["C", 0.8333, 0.6667, 0.4271], ["C", 0.8333, 0.1667, 0.4271], ["Si", 1.0, 0.5, 0.385], ["Si", 0.1667, 0.8333, 0.385], ["Si", 0.0, 0.0, 0.385], ["Si", 0.1667, 0.3333, 0.385], ["Si", 0.3333, 0.6667, 0.385], ["Si", 0.3333, 0.1667, 0.385], ["Si", 0.5, 0.5, 0.385], ["Si", 0.6667, 0.8333, 0.385], ["Si", 0.5, 1.0, 0.385], ["Si", 0.6667, 0.3333, 0.385], ["Si", 0.8333, 0.6667, 0.385], ["Si", 0.8333, 0.1667, 0.385], ["C", 0.1667, 0.6667, 0.371], ["C", 0.3333, 0.0, 0.371], ["C", 0.1667, 0.1667, 0.371], ["C", 0.3333, 0.5, 0.371], ["C", 0.5, 0.8333, 0.371], ["C", 0.5, 0.3333, 0.371], ["C", 0.6667, 0.6667, 0.371], ["C", 0.8333, 0.0, 0.371], ["C", 0.6667, 0.1667, 0.371], ["C", 0.8333, 0.5, 0.371], ["C", 0.0, 0.8333, 0.371], ["C", 0.0, 0.3333, 0.371], ["H", 0.1667, 0.6667, 0.3472], ["H", 0.3333, 0.0, 0.3472], ["H", 0.1667, 0.1667, 0.3472], ["H", 0.3333, 0.5, 0.3472], ["H", 0.5, 0.8333, 0.3472], ["H", 0.5, 0.3333, 0.3472], ["H", 0.6667, 0.6667, 0.3472], ["H", 0.8333, 0.0, 0.3472], ["H", 0.6667, 0.1667, 0.3472], ["H", 0.8333, 0.5, 0.3472], ["H", 0.0, 0.8333, 0.3472], ["H", 0.0, 0.3333, 0.3472], ["Si", 0.0049, 0.5065, 0.9998], ["Si", 0.1701, 0.837, 0.9982], ["Si", 0.0034, 0.0021, 0.9992], ["Si", 0.1689, 0.335, 0.0025], ["Si", 0.3388, 0.6681, 0.0002], ["Si", 0.3362, 0.1645, 0.0005], ["Si", 0.4969, 0.4939, 0.9977], ["Si", 0.6697, 0.8321, 0.9998], ["Si", 0.5032, 0.9999, 0.9986], ["Si", 0.6734, 0.3345, 0.9995], ["Si", 0.8364, 0.6686, 0.9989], ["Si", 0.835, 0.1698, 0.0001], ["C", 0.1717, 0.6707, 0.0133], ["C", 0.3362, 0.9989, 0.014], ["C", 0.1692, 0.1677, 0.014], ["C", 0.336, 0.5003, 0.0142], ["C", 0.504, 0.8342, 0.014], ["C", 0.5037, 0.333, 0.0133], ["C", 0.6654, 0.663, 0.0128], ["C", 0.8362, 0.0017, 0.0135], ["C", 0.6684, 0.1668, 0.0141], ["C", 0.837, 0.5027, 0.014], ["C", 0.0029, 0.8357, 0.0135], ["C", 0.0019, 0.3367, 0.014], ["Si", 0.1675, 0.6679, 0.0555], ["Si", 0.3338, 0.9994, 0.0556], ["Si", 0.1669, 0.1667, 0.0561], ["Si", 0.3341, 0.5001, 0.0561], ["Si", 0.5007, 0.8337, 0.0557], ["Si", 0.5011, 0.3336, 0.0554], ["Si", 0.6661, 0.6655, 0.0552], ["Si", 0.8336, 1.0, 0.0556], ["Si", 0.6665, 0.1664, 0.0557], ["Si", 0.8338, 0.5006, 0.0557], ["Si", 0.0005, 0.8337, 0.0554], ["Si", 0.0003, 0.334, 0.0561], ["C", 0.1667, 0.5, 0.0698], ["C", 0.3333, 0.8333, 0.0698], ["C", 0.1667, 1.0, 0.0698], ["C", 0.3333, 0.3333, 0.0698], ["C", 0.5, 0.6667, 0.0698], ["C", 0.5, 0.1667, 0.0698], ["C", 0.6667, 0.5, 0.0698], ["C", 0.8333, 0.8333, 0.0698], ["C", 0.6667, 1.0, 0.0698], ["C", 0.8333, 0.3333, 0.0698], ["C", 0.0, 0.6667, 0.0698], ["C", 0.0, 0.1667, 0.0698], ["Si", 0.1667, 0.5, 0.1119], ["Si", 0.3333, 0.8333, 0.1119], ["Si", 0.1667, 1.0, 0.1119], ["Si", 0.3333, 0.3333, 0.1119], ["Si", 0.5, 0.6667, 0.1119], ["Si", 0.5, 0.1667, 0.1119], ["Si", 0.6667, 0.5, 0.1119], ["Si", 0.8333, 0.8333, 0.1119], ["Si", 0.6667, 1.0, 0.1119], ["Si", 0.8333, 0.3333, 0.1119], ["Si", 0.0, 0.6667, 0.1119], ["Si", 0.0, 0.1667, 0.1119], ["C", 0.1667, 0.6667, 0.1259], ["C", 0.3333, 0.0, 0.1259], ["C", 0.1667, 0.1667, 0.1259], ["C", 0.3333, 0.5, 0.1259], ["C", 0.5, 0.8333, 0.1259], ["C", 0.5, 0.3333, 0.1259], ["C", 0.6667, 0.6667, 0.1259], ["C", 0.8333, 0.0, 0.1259], ["C", 0.6667, 0.1667, 0.1259], ["C", 0.8333, 0.5, 0.1259], ["C", 0.0, 0.8333, 0.1259], ["C", 0.0, 0.3333, 0.1259], ["Si", 0.1667, 0.6667, 0.1678], ["Si", 0.3333, 0.0, 0.1678], ["Si", 0.1667, 0.1667, 0.1678], ["Si", 0.3333, 0.5, 0.1678], ["Si", 0.5, 0.8333, 0.1678], ["Si", 0.5, 0.3333, 0.1678], ["Si", 0.6667, 0.6667, 0.1678], ["Si", 0.8333, 0.0, 0.1678], ["Si", 0.6667, 0.1667, 0.1678], ["Si", 0.8333, 0.5, 0.1678], ["Si", 0.0, 0.8333, 0.1678], ["Si", 0.0, 0.3333, 0.1678], ["C", 1.0, 0.5, 0.1817], ["C", 0.1667, 0.8333, 0.1817], ["C", 0.0, 0.0, 0.1817], ["C", 0.1667, 0.3333, 0.1817], ["C", 0.3333, 0.6667, 0.1817], ["C", 0.3333, 0.1667, 0.1817], ["C", 0.5, 0.5, 0.1817], ["C", 0.6667, 0.8333, 0.1817], ["C", 0.5, 1.0, 0.1817], ["C", 0.6667, 0.3333, 0.1817], ["C", 0.8333, 0.6667, 0.1817], ["C", 0.8333, 0.1667, 0.1817], ["Si", 1.0, 0.5, 0.2237], ["Si", 0.1667, 0.8333, 0.2237], ["Si", 0.0, 0.0, 0.2237], ["Si", 0.1667, 0.3333, 0.2237], ["Si", 0.3333, 0.6667, 0.2237], ["Si", 0.3333, 0.1667, 0.2237], ["Si", 0.5, 0.5, 0.2237], ["Si", 0.6667, 0.8333, 0.2237], ["Si", 0.5, 1.0, 0.2237], ["Si", 0.6667, 0.3333, 0.2237], ["Si", 0.8333, 0.6667, 0.2237], ["Si", 0.8333, 0.1667, 0.2237], ["C", 0.1667, 0.6667, 0.2377], ["C", 0.3333, 0.0, 0.2377], ["C", 0.1667, 0.1667, 0.2377], ["C", 0.3333, 0.5, 0.2377], ["C", 0.5, 0.8333, 0.2377], ["C", 0.5, 0.3333, 0.2377], ["C", 0.6667, 0.6667, 0.2377], ["C", 0.8333, 0.0, 0.2377], ["C", 0.6667, 0.1667, 0.2377], ["C", 0.8333, 0.5, 0.2377], ["C", 0.0, 0.8333, 0.2377], ["C", 0.0, 0.3333, 0.2377], ["H", 0.1667, 0.6667, 0.2615], ["H", 0.3333, 0.0, 0.2615], ["H", 0.1667, 0.1667, 0.2615], ["H", 0.3333, 0.5, 0.2615], ["H", 0.5, 0.8333, 0.2615], ["H", 0.5, 0.3333, 0.2615], ["H", 0.6667, 0.6667, 0.2615], ["H", 0.8333, 0.0, 0.2615], ["H", 0.6667, 0.1667, 0.2615], ["H", 0.8333, 0.5, 0.2615], ["H", 0.0, 0.8333, 0.2615], ["H", 0.0, 0.3333, 0.2615], ["O", 0.4403, 0.6321, 0.706], ["O", 0.5072, 0.9914, 0.9628], ["Mg", 0.1922, 0.677, 0.666], ["Y", 0.5348, 0.8294, 0.6815], ["O", 0.5209, 0.6274, 0.9097], ["Y", 0.5215, 0.8235, 0.7994], ["O", 0.0566, 0.6279, 0.7572], ["Y", 0.5104, 0.1194, 0.7424], ["O", 0.2955, 0.1758, 0.9067], ["O", 0.2761, 0.9309, 0.8588], ["O", 0.5092, 0.0008, 0.7829], ["Y", 0.8182, 0.4568, 0.745], ["O", 0.0348, 0.5664, 0.8582], ["O", 0.3017, 0.3126, 0.6957], ["O", 0.8172, 0.3561, 0.6995], ["O", 0.8428, 0.1813, 0.9639], ["O", 0.0032, 0.0163, 0.644], ["O", 0.3109, 0.8222, 0.6986], ["O", 0.0206, 0.8548, 0.9091], ["Y", 0.7299, 0.1976, 0.8072], ["O", 0.5809, 0.3552, 0.7542], ["O", 0.4736, 0.4707, 0.9617], ["O", 0.2863, 0.7057, 0.9106], ["O", 0.773, 0.2321, 0.7592], ["O", 0.8274, 0.5471, 0.9095], ["Mg", 0.3289, 0.4909, 0.6738], ["O", 0.8029, 0.6576, 0.7643], ["Y", 0.8024, 0.0374, 0.7406], ["Y", 0.0243, 0.6028, 0.8093], ["Y", 0.2987, 0.9781, 0.8057], ["O", 0.7976, 0.7954, 0.8544], ["O", 0.0049, 0.1174, 0.8583], ["O", 0.8314, 0.6875, 0.6434], ["Mg", 0.1597, 0.1552, 0.6689], ["O", 0.5533, 0.6059, 0.8091], ["O", 0.9883, 0.0019, 0.7658], ["O", 0.5284, 0.8257, 0.851], ["Y", 0.9931, 0.313, 0.6807], ["Y", 0.8119, 0.7981, 0.8011], ["O", 0.2967, 0.5112, 0.8544], ["O", 0.0112, 0.5086, 0.6451], ["Y", 0.6427, 0.1642, 0.6745], ["Y", 0.7653, 0.4177, 0.869], ["O", 0.8062, 0.233, 0.8566], ["Y", 0.8833, 0.8545, 0.6778], ["Mg", 0.8619, 0.3454, 0.9402], ["O", 0.6833, 0.8421, 0.6462], ["O", 0.5668, 0.425, 0.8544], ["Y", 0.514, 0.8409, 0.932], ["Y", 0.4078, 0.1783, 0.866], ["Y", 0.0488, 0.354, 0.8645], ["Y", 0.594, 0.6497, 0.7405], ["Y", 0.1994, 0.1781, 0.7354], ["Y", 0.5005, 0.2981, 0.9348], ["Y", 0.0551, 0.9289, 0.8616], ["Y", 0.8452, 0.5279, 0.6691], ["Y", 0.5669, 0.3988, 0.8028], ["O", 0.9951, 0.1597, 0.7111], ["Y", 0.766, 0.9982, 0.8626], ["O", 0.3174, 0.1497, 0.6454], ["Mg", 0.8493, 0.0258, 0.9454], ["O", 0.1131, 0.981, 0.7004], ["O", 0.4903, 0.9854, 0.6461], ["O", 0.0528, 0.3628, 0.812], ["O", 0.1552, 0.517, 0.6948], ["O", 0.8415, 0.6748, 0.9632], ["O", 0.2716, 0.7243, 0.8111], ["O", 0.1663, 0.8424, 0.962], ["O", 0.3516, 0.6636, 0.9643], ["O", 0.4606, 0.1623, 0.6963], ["O", 0.7401, 0.9376, 0.91], ["Mg", 0.4569, 0.3132, 0.6704], ["O", 0.0082, 0.0132, 0.9628], ["O", 0.3287, 0.1525, 0.9649], ["O", 0.6849, 0.332, 0.9635], ["O", 0.3466, 0.6631, 0.646], ["O", 0.8268, 0.1781, 0.646], ["O", 0.682, 0.8391, 0.9634], ["O", 0.1627, 0.8261, 0.6462], ["O", 0.7891, 0.4386, 0.8099], ["O", 0.4839, 0.4844, 0.647], ["O", 0.2203, 0.1132, 0.8291], ["Y", 0.0304, 0.8253, 0.7433], ["O", 0.89, 0.6685, 0.706], ["Y", 0.2868, 0.4958, 0.8026], ["Y", 0.0611, 0.6742, 0.9268], ["O", 0.3939, 0.6408, 0.7653], ["O", 0.1603, 0.3277, 0.6462], ["O", 0.2537, 0.3054, 0.7784], ["O", 0.7882, 0.0167, 0.8116], ["Y", 0.2879, 0.7316, 0.8616], ["Mg", 0.1678, 0.0179, 0.9372], ["Mg", 0.2882, 0.9775, 0.6775], ["O", 0.623, 0.027, 0.7119], ["O", 0.6794, 0.8372, 0.7672], ["O", 0.5134, 0.1853, 0.8203], ["O", 0.595, 0.2462, 0.8966], ["Y", 0.2845, 0.5013, 0.9294], ["O", 0.7279, 0.8382, 0.7096], ["Y", 0.2572, 0.6554, 0.7316], ["O", 0.0315, 0.8159, 0.8128], ["Y", 0.0591, 0.1514, 0.8066], ["Y", 0.7731, 0.7224, 0.9225], ["Y", 0.5425, 0.617, 0.8603], ["O", 0.6508, 0.3438, 0.6461], ["O", 0.0065, 0.5122, 0.9637], ["O", 0.0507, 0.3944, 0.9132], ["O", 0.2682, 0.0165, 0.7569]]}, "structure_after_r2scan": {"lattice_angstrom": [[9.228, 5.328, 0.0], [-9.228, 5.328, 0.0], [0.0, 0.0, 45.019]], "sites_fractional": [["Si", 0.9994, 0.4999, 0.608], ["Si", 0.162, 0.8316, 0.6094], ["Si", 0.9965, 0.0022, 0.6078], ["Si", 0.162, 0.3313, 0.609], ["Si", 0.3345, 0.6649, 0.6089], ["Si", 0.3259, 0.1606, 0.6085], ["Si", 0.4939, 0.4965, 0.6106], ["Si", 0.6666, 0.8337, 0.6098], ["Si", 0.4933, 0.994, 0.6092], ["Si", 0.6587, 0.3333, 0.6085], ["Si", 0.8298, 0.6715, 0.6072], ["Si", 0.8281, 0.1663, 0.6094], ["C", 0.1663, 0.6664, 0.5952], ["C", 0.3292, 0.9967, 0.5949], ["C", 0.1639, 0.167, 0.5944], ["C", 0.3297, 0.4974, 0.5952], ["C", 0.4992, 0.8319, 0.5951], ["C", 0.4934, 0.3308, 0.5951], ["C", 0.6603, 0.6643, 0.5951], ["C", 0.8297, 0.001, 0.5948], ["C", 0.6608, 0.1658, 0.5958], ["C", 0.8302, 0.5003, 0.5956], ["C", 0.9984, 0.8352, 0.5944], ["C", 0.9961, 0.3319, 0.595], ["Si", 0.1671, 0.6668, 0.5531], ["Si", 0.3326, 0.9992, 0.553], ["Si", 0.1664, 0.167, 0.5527], ["Si", 0.3329, 0.4994, 0.5532], ["Si", 0.5001, 0.833, 0.5531], ["Si", 0.4986, 0.3329, 0.5531], ["Si", 0.6648, 0.6661, 0.5531], ["Si", 0.8324, 0.0002, 0.553], ["Si", 0.6654, 0.1662, 0.5533], ["Si", 0.8327, 0.4998, 0.553], ["Si", 0.0001, 0.834, 0.5527], ["Si", 0.9995, 0.3328, 0.553], ["C", 0.1667, 0.5, 0.5389], ["C", 0.3333, 0.8333, 0.5389], ["C", 0.1667, 1.0, 0.5389], ["C", 0.3333, 0.3333, 0.5389], ["C", 0.5, 0.6667, 0.5389], ["C", 0.5, 0.1667, 0.5389], ["C", 0.6667, 0.5, 0.5389], ["C", 0.8333, 0.8333, 0.5389], ["C", 0.6667, 1.0, 0.5389], ["C", 0.8333, 0.3333, 0.5389], ["C", 0.0, 0.6667, 0.5389], ["C", 0.0, 0.1667, 0.5389], ["Si", 0.1667, 0.5, 0.4969], ["Si", 0.3333, 0.8333, 0.4969], ["Si", 0.1667, 1.0, 0.4969], ["Si", 0.3333, 0.3333, 0.4969], ["Si", 0.5, 0.6667, 0.4969], ["Si", 0.5, 0.1667, 0.4969], ["Si", 0.6667, 0.5, 0.4969], ["Si", 0.8333, 0.8333, 0.4969], ["Si", 0.6667, 1.0, 0.4969], ["Si", 0.8333, 0.3333, 0.4969], ["Si", 0.0, 0.6667, 0.4969], ["Si", 0.0, 0.1667, 0.4969], ["C", 0.1667, 0.6667, 0.4829], ["C", 0.3333, 0.0, 0.4829], ["C", 0.1667, 0.1667, 0.4829], ["C", 0.3333, 0.5, 0.4829], ["C", 0.5, 0.8333, 0.4829], ["C", 0.5, 0.3333, 0.4829], ["C", 0.6667, 0.6667, 0.4829], ["C", 0.8333, 0.0, 0.4829], ["C", 0.6667, 0.1667, 0.4829], ["C", 0.8333, 0.5, 0.4829], ["C", 0.0, 0.8333, 0.4829], ["C", 0.0, 0.3333, 0.4829], ["Si", 0.1667, 0.6667, 0.4409], ["Si", 0.3333, 0.0, 0.4409], ["Si", 0.1667, 0.1667, 0.4409], ["Si", 0.3333, 0.5, 0.4409], ["Si", 0.5, 0.8333, 0.4409], ["Si", 0.5, 0.3333, 0.4409], ["Si", 0.6667, 0.6667, 0.4409], ["Si", 0.8333, 0.0, 0.4409], ["Si", 0.6667, 0.1667, 0.4409], ["Si", 0.8333, 0.5, 0.4409], ["Si", 0.0, 0.8333, 0.4409], ["Si", 0.0, 0.3333, 0.4409], ["C", 1.0, 0.5, 0.4271], ["C", 0.1667, 0.8333, 0.4271], ["C", 0.0, 0.0, 0.4271], ["C", 0.1667, 0.3333, 0.4271], ["C", 0.3333, 0.6667, 0.4271], ["C", 0.3333, 0.1667, 0.4271], ["C", 0.5, 0.5, 0.4271], ["C", 0.6667, 0.8333, 0.4271], ["C", 0.5, 1.0, 0.4271], ["C", 0.6667, 0.3333, 0.4271], ["C", 0.8333, 0.6667, 0.4271], ["C", 0.8333, 0.1667, 0.4271], ["Si", 1.0, 0.5, 0.385], ["Si", 0.1667, 0.8333, 0.385], ["Si", 0.0, 0.0, 0.385], ["Si", 0.1667, 0.3333, 0.385], ["Si", 0.3333, 0.6667, 0.385], ["Si", 0.3333, 0.1667, 0.385], ["Si", 0.5, 0.5, 0.385], ["Si", 0.6667, 0.8333, 0.385], ["Si", 0.5, 1.0, 0.385], ["Si", 0.6667, 0.3333, 0.385], ["Si", 0.8333, 0.6667, 0.385], ["Si", 0.8333, 0.1667, 0.385], ["C", 0.1667, 0.6667, 0.371], ["C", 0.3333, 0.0, 0.371], ["C", 0.1667, 0.1667, 0.371], ["C", 0.3333, 0.5, 0.371], ["C", 0.5, 0.8333, 0.371], ["C", 0.5, 0.3333, 0.371], ["C", 0.6667, 0.6667, 0.371], ["C", 0.8333, 0.0, 0.371], ["C", 0.6667, 0.1667, 0.371], ["C", 0.8333, 0.5, 0.371], ["C", 0.0, 0.8333, 0.371], ["C", 0.0, 0.3333, 0.371], ["H", 0.1667, 0.6667, 0.3472], ["H", 0.3333, 0.0, 0.3472], ["H", 0.1667, 0.1667, 0.3472], ["H", 0.3333, 0.5, 0.3472], ["H", 0.5, 0.8333, 0.3472], ["H", 0.5, 0.3333, 0.3472], ["H", 0.6667, 0.6667, 0.3472], ["H", 0.8333, 0.0, 0.3472], ["H", 0.6667, 0.1667, 0.3472], ["H", 0.8333, 0.5, 0.3472], ["H", 0.0, 0.8333, 0.3472], ["H", 0.0, 0.3333, 0.3472], ["Si", 0.0058, 0.5067, 0.9993], ["Si", 0.1706, 0.8388, 0.9983], ["Si", 0.0018, 0.0012, 0.9992], ["Si", 0.1694, 0.333, 0.0081], ["Si", 0.3372, 0.6674, 0.9991], ["Si", 0.338, 0.166, 0.0005], ["Si", 0.5097, 0.4986, 0.9976], ["Si", 0.6684, 0.832, 0.0002], ["Si", 0.5027, 0.0006, 0.9988], ["Si", 0.6743, 0.3328, 0.9991], ["Si", 0.8406, 0.6701, 0.9996], ["Si", 0.8341, 0.1655, 0.0001], ["C", 0.1719, 0.6705, 0.0129], ["C", 0.3367, 0.0003, 0.0139], ["C", 0.1692, 0.1661, 0.0143], ["C", 0.3394, 0.4999, 0.0127], ["C", 0.5021, 0.8328, 0.0136], ["C", 0.5055, 0.3333, 0.0132], ["C", 0.67, 0.6661, 0.0133], ["C", 0.8354, 0.0001, 0.0138], ["C", 0.6696, 0.1661, 0.014], ["C", 0.8379, 0.5017, 0.0137], ["C", 0.0045, 0.837, 0.0138], ["C", 0.0025, 0.3357, 0.0136], ["Si", 0.1676, 0.6684, 0.0552], ["Si", 0.3342, 0.9996, 0.0555], ["Si", 0.1667, 0.1655, 0.0568], ["Si", 0.3352, 0.5004, 0.0563], ["Si", 0.5, 0.8337, 0.0555], ["Si", 0.5019, 0.3335, 0.0553], ["Si", 0.6674, 0.6661, 0.0554], ["Si", 0.833, 0.9992, 0.0557], ["Si", 0.6664, 0.1659, 0.0556], ["Si", 0.8341, 0.5006, 0.0555], ["Si", 0.0005, 0.8338, 0.0555], ["Si", 0.9994, 0.3337, 0.0566], ["C", 0.1667, 0.5, 0.0698], ["C", 0.3333, 0.8333, 0.0698], ["C", 0.1667, 1.0, 0.0698], ["C", 0.3333, 0.3333, 0.0698], ["C", 0.5, 0.6667, 0.0698], ["C", 0.5, 0.1667, 0.0698], ["C", 0.6667, 0.5, 0.0698], ["C", 0.8333, 0.8333, 0.0698], ["C", 0.6667, 1.0, 0.0698], ["C", 0.8333, 0.3333, 0.0698], ["C", 0.0, 0.6667, 0.0698], ["C", 0.0, 0.1667, 0.0698], ["Si", 0.1667, 0.5, 0.1119], ["Si", 0.3333, 0.8333, 0.1119], ["Si", 0.1667, 1.0, 0.1119], ["Si", 0.3333, 0.3333, 0.1119], ["Si", 0.5, 0.6667, 0.1119], ["Si", 0.5, 0.1667, 0.1119], ["Si", 0.6667, 0.5, 0.1119], ["Si", 0.8333, 0.8333, 0.1119], ["Si", 0.6667, 1.0, 0.1119], ["Si", 0.8333, 0.3333, 0.1119], ["Si", 0.0, 0.6667, 0.1119], ["Si", 0.0, 0.1667, 0.1119], ["C", 0.1667, 0.6667, 0.1259], ["C", 0.3333, 0.0, 0.1259], ["C", 0.1667, 0.1667, 0.1259], ["C", 0.3333, 0.5, 0.1259], ["C", 0.5, 0.8333, 0.1259], ["C", 0.5, 0.3333, 0.1259], ["C", 0.6667, 0.6667, 0.1259], ["C", 0.8333, 0.0, 0.1259], ["C", 0.6667, 0.1667, 0.1259], ["C", 0.8333, 0.5, 0.1259], ["C", 0.0, 0.8333, 0.1259], ["C", 0.0, 0.3333, 0.1259], ["Si", 0.1667, 0.6667, 0.1678], ["Si", 0.3333, 0.0, 0.1678], ["Si", 0.1667, 0.1667, 0.1678], ["Si", 0.3333, 0.5, 0.1678], ["Si", 0.5, 0.8333, 0.1678], ["Si", 0.5, 0.3333, 0.1678], ["Si", 0.6667, 0.6667, 0.1678], ["Si", 0.8333, 0.0, 0.1678], ["Si", 0.6667, 0.1667, 0.1678], ["Si", 0.8333, 0.5, 0.1678], ["Si", 0.0, 0.8333, 0.1678], ["Si", 0.0, 0.3333, 0.1678], ["C", 1.0, 0.5, 0.1817], ["C", 0.1667, 0.8333, 0.1817], ["C", 0.0, 0.0, 0.1817], ["C", 0.1667, 0.3333, 0.1817], ["C", 0.3333, 0.6667, 0.1817], ["C", 0.3333, 0.1667, 0.1817], ["C", 0.5, 0.5, 0.1817], ["C", 0.6667, 0.8333, 0.1817], ["C", 0.5, 1.0, 0.1817], ["C", 0.6667, 0.3333, 0.1817], ["C", 0.8333, 0.6667, 0.1817], ["C", 0.8333, 0.1667, 0.1817], ["Si", 1.0, 0.5, 0.2237], ["Si", 0.1667, 0.8333, 0.2237], ["Si", 0.0, 0.0, 0.2237], ["Si", 0.1667, 0.3333, 0.2237], ["Si", 0.3333, 0.6667, 0.2237], ["Si", 0.3333, 0.1667, 0.2237], ["Si", 0.5, 0.5, 0.2237], ["Si", 0.6667, 0.8333, 0.2237], ["Si", 0.5, 1.0, 0.2237], ["Si", 0.6667, 0.3333, 0.2237], ["Si", 0.8333, 0.6667, 0.2237], ["Si", 0.8333, 0.1667, 0.2237], ["C", 0.1667, 0.6667, 0.2377], ["C", 0.3333, 0.0, 0.2377], ["C", 0.1667, 0.1667, 0.2377], ["C", 0.3333, 0.5, 0.2377], ["C", 0.5, 0.8333, 0.2377], ["C", 0.5, 0.3333, 0.2377], ["C", 0.6667, 0.6667, 0.2377], ["C", 0.8333, 0.0, 0.2377], ["C", 0.6667, 0.1667, 0.2377], ["C", 0.8333, 0.5, 0.2377], ["C", 0.0, 0.8333, 0.2377], ["C", 0.0, 0.3333, 0.2377], ["H", 0.1667, 0.6667, 0.2615], ["H", 0.3333, 0.0, 0.2615], ["H", 0.1667, 0.1667, 0.2615], ["H", 0.3333, 0.5, 0.2615], ["H", 0.5, 0.8333, 0.2615], ["H", 0.5, 0.3333, 0.2615], ["H", 0.6667, 0.6667, 0.2615], ["H", 0.8333, 0.0, 0.2615], ["H", 0.6667, 0.1667, 0.2615], ["H", 0.8333, 0.5, 0.2615], ["H", 0.0, 0.8333, 0.2615], ["H", 0.0, 0.3333, 0.2615], ["O", 0.428, 0.6283, 0.7054], ["O", 0.5025, 0.9954, 0.9629], ["Mg", 0.186, 0.6739, 0.6653], ["Y", 0.5247, 0.8248, 0.6806], ["O", 0.488, 0.6241, 0.9096], ["Y", 0.5023, 0.8186, 0.7992], ["O", 0.0394, 0.6233, 0.7564], ["Y", 0.4941, 0.1109, 0.7416], ["O", 0.2906, 0.1863, 0.9072], ["O", 0.2577, 0.9318, 0.8574], ["O", 0.4866, 0.9953, 0.7836], ["Y", 0.8007, 0.449, 0.7452], ["O", 0.0096, 0.5618, 0.8575], ["O", 0.2913, 0.3075, 0.6955], ["O", 0.8097, 0.3515, 0.6997], ["O", 0.8436, 0.1725, 0.964], ["O", 0.9976, 0.0125, 0.6438], ["O", 0.3011, 0.819, 0.6983], ["O", 0.021, 0.8672, 0.9086], ["Y", 0.7025, 0.1903, 0.8066], ["O", 0.5624, 0.3443, 0.7538], ["O", 0.5224, 0.4958, 0.9612], ["O", 0.2572, 0.709, 0.9106], ["O", 0.7533, 0.2229, 0.7589], ["O", 0.7834, 0.5463, 0.9092], ["Mg", 0.3213, 0.487, 0.673], ["O", 0.7768, 0.6458, 0.7653], ["Y", 0.7875, 0.0326, 0.7403], ["Y", 0.0064, 0.598, 0.8083], ["Y", 0.2779, 0.9782, 0.8052], ["O", 0.7784, 0.7969, 0.8518], ["O", 0.9822, 0.1141, 0.8577], ["O", 0.8305, 0.6848, 0.6433], ["Mg", 0.1541, 0.1515, 0.668], ["O", 0.5269, 0.6012, 0.81], ["O", 0.9678, 0.9929, 0.766], ["O", 0.5058, 0.8225, 0.8511], ["Y", 0.9864, 0.3093, 0.6803], ["Y", 0.7973, 0.7991, 0.8001], ["O", 0.2738, 0.5096, 0.8578], ["O", 0.0051, 0.5055, 0.6449], ["Y", 0.6357, 0.1612, 0.6743], ["Y", 0.746, 0.4164, 0.8686], ["O", 0.7836, 0.2286, 0.855], ["Y", 0.8712, 0.8506, 0.6771], ["Mg", 0.8604, 0.3348, 0.9415], ["O", 0.6778, 0.8388, 0.646], ["O", 0.5505, 0.4258, 0.8537], ["Y", 0.4945, 0.842, 0.9318], ["Y", 0.3869, 0.1801, 0.8649], ["Y", 0.0236, 0.3474, 0.8626], ["Y", 0.5808, 0.6476, 0.7397], ["Y", 0.1851, 0.173, 0.7349], ["Y", 0.5004, 0.2948, 0.9337], ["Y", 0.0322, 0.9252, 0.8612], ["Y", 0.8395, 0.5243, 0.6695], ["Y", 0.5549, 0.4033, 0.8015], ["O", 0.983, 0.1558, 0.7115], ["Y", 0.7439, 0.9949, 0.8621], ["O", 0.3124, 0.1476, 0.645], ["Mg", 0.8417, 0.0143, 0.9435], ["O", 0.1005, 0.9747, 0.7001], ["O", 0.4867, 0.9826, 0.6457], ["O", 0.0371, 0.362, 0.8117], ["O", 0.1449, 0.5146, 0.6943], ["O", 0.8508, 0.6777, 0.9637], ["O", 0.252, 0.713, 0.8112], ["O", 0.1644, 0.8471, 0.9622], ["O", 0.3455, 0.6554, 0.9631], ["O", 0.4519, 0.1584, 0.6957], ["O", 0.7132, 0.9321, 0.9098], ["Mg", 0.4492, 0.3099, 0.6704], ["O", 0.0065, 0.0178, 0.9631], ["O", 0.3273, 0.1619, 0.9649], ["O", 0.6852, 0.3277, 0.963], ["O", 0.3412, 0.6609, 0.6456], ["O", 0.8215, 0.176, 0.6458], ["O", 0.6727, 0.8339, 0.9635], ["O", 0.1594, 0.8242, 0.6457], ["O", 0.7718, 0.4326, 0.808], ["O", 0.4796, 0.4819, 0.6469], ["O", 0.197, 0.1107, 0.8289], ["Y", 0.0137, 0.8194, 0.743], ["O", 0.8687, 0.6612, 0.7066], ["Y", 0.2711, 0.4925, 0.8026], ["Y", 0.0228, 0.6831, 0.9291], ["O", 0.3763, 0.6337, 0.765], ["O", 0.1552, 0.3254, 0.6459], ["O", 0.23, 0.3004, 0.7777], ["O", 0.766, 0.0133, 0.811], ["Y", 0.2642, 0.7307, 0.8613], ["Mg", 0.165, 0.025, 0.9369], ["Mg", 0.2787, 0.9734, 0.6772], ["O", 0.6099, 0.0211, 0.7114], ["O", 0.6598, 0.8327, 0.7668], ["O", 0.4898, 0.1873, 0.8189], ["O", 0.5764, 0.2376, 0.8945], ["Y", 0.2493, 0.5112, 0.9232], ["O", 0.7166, 0.8351, 0.7094], ["Y", 0.2432, 0.6512, 0.731], ["O", 0.0146, 0.8109, 0.8115], ["Y", 0.0383, 0.1491, 0.8059], ["Y", 0.7026, 0.6796, 0.9303], ["Y", 0.5268, 0.6187, 0.8603], ["O", 0.648, 0.3418, 0.6458], ["O", 0.0084, 0.5079, 0.963], ["O", 0.0186, 0.377, 0.9113], ["O", 0.2497, 0.0099, 0.756]]}, "definitions": "The barrier for holes is the channel's valence edge less the insulator's, and that for electrons is the insulator's conduction edge less the channel's. By our own rule, the glass's valence edge passes over one filled level for every 20 anions, which in oxides usually puts it 0.2 to 0.7 eV under the highest, and with nitrogen can put it further. Its conduction edge passes over up to as many empty levels that are spread over fewer than ten atoms.", "notes_on_the_results": {"known_limit": "Against 12 measured cases on GaN and SiC, ten of this method's conduction edges were within about 0.8 eV, as often high as low. MgO's was about 3 eV too low, and that of an oxide of Al and Ti 1.5 eV too high. So a change in the barrier for electrons between insulators was no better than predicting none. "}, "run_times": ["r²SCAN and HSE06 on the channel's crystal (8 atoms): 8 s on 16 vCPUs (Intel Xeon).", "melt, quench and vibrations of the glass with PET-MAD, 6 runs (108 atoms): 1,664 to 1,764 s each on 4 vCPUs (AMD EPYC).", "r²SCAN relaxation of the glass in the DFT code, 6 runs (108 atoms): 193 to 602 s each on 16 vCPUs (AMD EPYC, Intel Xeon).", "levels of the glass in the DFT code, once with HSE06 and twice with dielectric-dependent PBE0, 6 runs (108 atoms): 225 to 496 s each on 16 vCPUs (AMD EPYC, Intel Xeon).", "melt and quench of the insulator on the channel with PET-MAD, 10 runs (276 atoms): 1,029 to 1,886 s each on 16 vCPUs (AMD EPYC).", "r²SCAN relaxation of the stack in the DFT code, 10 runs (372 atoms): 174 to 323 s each on 16 vCPUs (AMD EPYC)."]}